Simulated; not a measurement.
{"formula": "YGa6", "space_group": "P4/nbm", "property": "Seebeck coefficient against doping and temperature", "of": {"carriers": "electrons"}, "method": {"name": "Boltzmann equation at a constant relaxation time, on r²SCAN's bands with spin–orbit coupling", "program": "The DFT code and BoltzTraP2 26.3.1", "known_error": "In our tests on six undoped semimetals at 300 K, it had the wrong sign in four, and missed the measured coefficients by 9 to 177 μV/K. In later tests with the DFT code on ScAs and WSi₂, whose bands overlap by over 1 eV, it had the right signs, and missed their small coefficients by up to 7 μV/K. Our only test on a doped crystal whose bands overlap by over 0.1 eV in r²SCAN was Cu₃SbSe₄, which is really a semiconductor, and there it missed measured coefficients by up to 340 μV/K."}, "notes": ["Each mass is that of one parabolic band with as many electrons and the same conductivity or Seebeck coefficient. Those are of the electrons alone, and count the undoped crystal's own among them.", "The values without an axis are for grains of all orientations side by side.", "While one sign of carrier conducts, the coefficient depends on how the relaxation time changes with energy, and not on its length. The second set of values has scattering in proportion to the density of states, which in doped crystals missed measurements by more, nearly always falling short, and sometimes had the wrong sign. Among undoped semimetals it had the measured sign in CoSi, NbP, NbAs, TaAs and ScAs, but on r²SCAN's bands not in Fe₂VAl.", "Doping only moves the Fermi level in the static crystal's bands, which is crude at 10²¹ per cm³. Phonon drag and polarons are left out, and whether the crystal can be so doped or so heated isn't calculated."], "caution": "Some of these results are doubtful; see the notes after them.", "values": {"seebeck_coefficient_microvolt_per_K": null}, "structure": {"origin_choice": 2, "cell": {"a": 5.933, "c": 7.505}, "sites": [["Y", "2c", 0.75, 0.25, 0], ["Ga", "4g", 0.25, 0.25, 0.1616], ["Ga", "8m", 0.064, 0.936, 0.3499]], "relaxed_in": "r²SCAN", "starting_structure": "a measured one from the Crystallography Open Database"}, "ground_state": {"method": "r²SCAN", "program": "dft", "energy_above_hull_meV_per_atom": 0, "magnetic_order": "none"}, "notes_on_the_results": {"notes": ["The interpolation misses further points by about 21 meV, which is more than our check allows. So the figures are only a guide, and aren't counted as this crystal's values.", "The undoped crystal's own electrons and holes change the coefficient by 10 μV/K or more up to 10²¹ per cm³ at 300 K, up to 10²¹ at 600 K and up to 10²¹ at 900 K, and the second set's often at heavier doping and lower temperature too. Those values, of which some even have their sign reversed, hang on the overlap, and on giving electrons and holes the same relaxation time. r²SCAN can close a real gap.", "The bands have an overlap of 1.24 eV, against an overlap of 1.24 eV without spin–orbit coupling. A narrow gap or an overlap can change much with the method, and these results with it.", "Within 0.3 eV of their bottom, the conduction bands have minima at a point near k = (0.5, 0.17, 0.5) (4 valleys). Here k is in the reciprocal axes of the conventional cell. Valleys with a barrier of under 15 meV between them count as one.", "BoltzTraP2 interpolated the bands from 633 k-points that symmetry leaves distinct, and misses further points in and around the overlap by about 21 meV.", "If the real crystal has a gap, even HSE06 may leave it too narrow or closed, since the structure was relaxed without one, which can move the bonds that set it.", "The undoped values hang on the overlap, and the coefficient above all on the assumption that electrons and holes have the same relaxation time.", "The highest power factor is sought among the dopings of 10¹⁷ to 10²¹ per cm³ that give the coefficient the carriers' own sign, and leave the Fermi level within 0.5 eV of the overlap. At 600 and 900 K it is still rising at one of those limits. At 300, 600 and 900 K its coefficient is under 100 μV/K in size, so the carriers' own conduction of heat would leave a poor thermoelectric."]}, "run_times": {"this_property": ["r²SCAN+SOC single point with band energies, 6 runs (14 atoms, 192 k-points): from 19 s (bands at 24 k-points) to 58 s (bands at 129 k-points) on 16 vCPUs (AMD EPYC), summing to 4.9 min.", "BoltzTraP2, band interpolation and Boltzmann transport (14 atoms, 16 bands, 633 irreducible k-points): 11 s on 4 vCPUs (Intel Xeon).", "BoltzTraP2, band interpolation and search for valleys (14 atoms, 16 bands, 633 irreducible k-points): 8 s on 4 vCPUs (Intel Xeon).", "Together these used 79 vCPU-minutes."]}}